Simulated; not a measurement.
{"material": "amorphous Ga₂O₃", "defect": "Hf in place of Ga", "method": "These results are calculated by density functional theory, in the hybrid HSE06 unless a key names another functional. The film is modelled by 6 periodic cells, with no surface, which were chosen from 8 for a low energy and a wide gap. First the learned potential PET-MAD-S 1.6 quenched them from the melt at about 50 K/ps, with springs to keep hot anions from pairing. r²SCAN then aged each by keeping whichever of over 100 local disturbances lowered it, and r²SCAN+rVV10 relaxed it to zero stress. Plain r²SCAN then relaxed its atoms once more. Each site is a random Ga atom of a cell. The film only relaxes about the defect, and isn't melted or annealed with it, so an impurity that was there during growth may be bonded otherwise. Our plane-wave PAW DFT code relaxed each charge at fixed volume and spin, first in r²SCAN (500 eV) from distorted starts and from the neighbouring charges' structures, and then in HSE06 (450 eV) from the best of those, at the k-point (¼, ¼, ¼), with Γ too for the band edges. Spin–orbit coupling and zero-point motion are left out. Charged cells have Kumagai and Oba's correction, and vertical levels that of Gake et al., both in our own code, with the film's dielectric constants from perturbation theory in r²SCAN, at Γ in one to three of its cells.", "known_error": "In our tests, mostly on vacancies, H and main-group guests in oxides and nitrides, a site's thermodynamic level in HSE06 moved by 0.05 eV in VASP at the same structures (root mean square), by 0.2 in a cell four times as large, and by 0.2 with 60% more starts, which moved a mean of six sites by 0.1. Most hardly moved, and a few by 1 eV or more. Those starts moved HSE06's vertical levels by 0.4 eV, and formation energies in both HSE06 and r²SCAN by 0.2, apart from two sites in Si₃N₄. Where we compared them, HSE06's gaps of such cells lay from about 1.5 eV under measured ones (SiO₂ and AlN) to about 1 over (Nb₂O₅), so whether a level near an edge is in a real film's gap isn't settled.", "check_against_measurements": "In HSE06, eleven vertical levels in amorphous oxides were 0.9 eV from measured absorption, photoemission and detrapping energies (root mean square), which misses our bar of 0.6, though an absorption also has the attraction that these leave out. The error in a change was 1.2 eV, against 2.1 for predicting none. HSE06's thermodynamic levels in two silicate glasses failed against redox potentials in melts: under 80% of pairs were in order, and changes were worse than predicting none. A melt compensates each charge and these cells don't, and the errors follow the defect's charge, by about 1 eV for each unit.", "definitions": "A level is the Fermi level at which two relaxed charges are equal in energy, whatever barrier lies between them. A vertical level keeps the atoms of its first charge, and has no attraction between electron and hole. Each method's edges are its own highest filled and lowest empty levels of the same cell with nothing added. They can be tail states, and they and the film's own traps can lie on the miscoordinated atoms that a fast quench leaves. U is the level at which a charge gains an electron less that at which it loses one. It is given only at sites where every carrier is on or beside the defect, and the spin on the Hf changes in both steps with no bond between anions made or broken, so its mean needn't be the difference of the mean levels. A carrier counts as spread if under about half of it lies in a sphere of 15 atoms' volume. So small a cell can't hold a shallow, hydrogen-like state. A state with no unpaired electron is spin-restricted. Each method has its own state of each charge, which is the lowest that it found, except that one with a spread carrier has to be 0.7 eV lower to count, and one with a carrier trapped elsewhere 0.5 eV. Charges that weren't tried can be lower, as the film itself can trap further carriers. A bond is any contact within 0.45 Å of the covalent radii's sum that no third atom bridges at over 80°. Formation energies have the Fermi level at the method's own valence edge, and exchange atoms with hcp Hf and α-Ga. They leave out what the glass itself gained, where undoing the defect shows a gain. If the Hf held all the change, its formal valence would be the charge plus 3. An atom's spin or share is that in its Voronoi cell.", "charges_tried": ["+1", "0", "−1"], "site": "1 of 6", "place_angstrom": [5.93, 2.19, 5.08], "bonds_of_the_Ga_that_was_there_in_r2scan": "O at 1.86, O at 1.92, O at 1.92, O at 1.94, O at 1.98 Å", "the_host_cells_atoms_by_number_of_bonds_in_r2scan": {"Ga": {"4": 16, "5": 20, "6": 6}, "O": {"2": 1, "3": 50, "4": 12}}, "structure_before_relaxing_made_from_the_r2scan_host": {"lattice_angstrom": [[11.111, 0.098, 0.059], [0.102, 10.433, 0.263], [0.052, 0.265, 10.515]], "positions_angstrom": {"Ga1": [1.2, 8.9, 10.68], "Ga2": [6.72, 6.31, 1.29], "Ga3": [4.69, 10.46, 4.02], "Ga4": [2.4, 1.36, 5.32], "Ga5": [0.75, 6.71, 3.29], "Ga6": [3.93, 7.1, 3.35], "Ga7": [7.64, 6.76, 4.57], "Ga8": [7.87, 10.58, 6.47], "Ga9": [4.87, 10.24, 7.3], "Ga10": [8.64, 5.41, 9.49], "Ga11": [9.61, 8.95, 4.11], "Ga12": [8.02, 1.93, 9.23], "Ga13": [0.39, 2.63, 6.72], "Ga14": [7.77, 4.08, 3.4], "Ga15": [0.97, 6.97, 7.98], "Ga16": [3.79, 9.96, 0.9], "Ga17": [10.51, 0.43, 1.22], "Ga18": [8.23, 3.24, 6.55], "Ga19": [3.12, 8.26, 6.11], "Ga20": [4.16, 3.68, 3.56], "Ga21": [2.59, 4.76, 1.36], "Ga22": [6.22, 7.37, 7.66], "Ga23": [4.3, 7.14, -0.04], "Ga24": [2.93, 4.66, 9.01], "Ga25": [0.08, 9.61, 6.34], "Ga26": [8.02, 1.29, 3.11], "Ga27": [6.53, 9.09, 2.54], "Ga28": [11.17, 5.56, 0.23], "Ga29": [2.01, 1.66, 2.13], "Ga30": [10.14, 5.52, 5.84], "Ga31": [9.03, 7.78, 7.33], "Ga32": [10.0, 10.26, 9.36], "Ga33": [2.04, 0.91, 8.44], "Ga34": [4.84, 1.81, 9.4], "Ga35": [6.63, 9.51, 9.96], "Ga36": [2.34, 5.07, 5.67], "Ga37": [6.11, 4.3, 9.17], "Ga38": [0.19, 2.93, 9.98], "Ga39": [1.76, 9.59, 3.54], "Ga40": [5.45, 4.99, 6.27], "Ga41": [9.3, 7.79, 1.32], "O42": [0.67, 5.65, 4.84], "O43": [8.42, 4.74, 5.06], "O44": [9.87, 1.63, 9.94], "O45": [1.35, 1.06, 3.73], "O46": [4.57, 8.45, 7.22], "O47": [9.44, 6.3, 0.33], "O48": [6.98, 5.29, 10.53], "O49": [6.32, 3.35, 6.48], "O50": [10.19, 9.11, 7.94], "O51": [9.38, 10.47, 2.79], "O52": [3.31, 0.21, 2.27], "O53": [7.96, 6.62, 8.27], "O54": [5.05, 6.97, 1.65], "O55": [0.92, 10.22, 9.39], "O56": [5.86, 0.36, 5.68], "O57": [6.41, 2.52, 10.02], "O58": [6.35, 0.44, 2.95], "O59": [6.27, 6.57, 5.77], "O60": [1.62, 4.32, 10.32], "O61": [8.36, 1.51, 7.41], "O62": [7.78, 8.47, 3.81], "O63": [10.22, 7.58, 2.89], "O64": [8.16, 10.44, 9.82], "O65": [10.25, 4.5, 9.85], "O66": [0.38, 8.89, 4.62], "O67": [3.64, 5.74, 10.38], "O68": [8.52, 2.85, 2.34], "O69": [0.92, 5.52, 1.83], "O70": [4.03, 4.3, 5.38], "O71": [4.33, 3.49, 8.84], "O72": [3.28, 6.74, 5.17], "O73": [3.1, 8.75, 10.64], "O74": [2.18, 5.53, 7.55], "O75": [7.44, 8.9, 7.27], "O76": [5.54, 0.32, 8.58], "O77": [3.28, 0.93, 7.07], "O78": [2.23, 7.81, 2.95], "O79": [1.09, 9.78, 1.73], "O80": [7.93, 3.86, 8.5], "O81": [5.6, 9.77, 0.94], "O82": [10.49, 6.39, 7.51], "O83": [9.42, 10.05, 5.62], "O84": [0.97, 7.19, 9.83], "O85": [3.13, 3.08, 2.04], "O86": [3.21, 1.14, 9.99], "O87": [0.48, 1.89, 1.13], "O88": [9.24, 7.21, 5.5], "O89": [3.11, 9.82, 5.07], "O90": [5.81, 7.92, 9.49], "O91": [5.99, 3.47, 3.66], "O92": [4.11, 1.82, 4.41], "O93": [7.49, 8.07, 1.14], "O94": [7.46, 5.83, 2.9], "O95": [3.5, 5.32, 2.93], "O96": [1.15, 2.55, 8.43], "O97": [0.75, 0.82, 6.42], "O98": [10.28, 9.09, 0.47], "O99": [5.37, 5.64, 8.01], "O100": [1.76, 3.19, 5.65], "O101": [7.83, 1.84, 4.92], "O102": [1.56, 8.43, 7.06], "O103": [5.03, 8.63, 3.61], "O104": [10.06, 3.75, 6.6], "Hf105": [5.93, 2.19, 5.08]}}, "gap_in_hse06_ev": 3.86, "gap_in_r2scan_ev": 2.68, "levels": [{"charges": "+1/0", "above_valence_edge_in_hse06_ev": 4.87, "below_conduction_edge_in_hse06_ev": -1.0, "notes_on_hse06": ["Here it lies above the conduction edge, so charge 0 is at best metastable.", "Here the spin changes on the atoms beside the Hf, and hardly on the Hf itself."]}, {"charges": "0/−1", "above_valence_edge_in_hse06_ev": 3.08, "below_conduction_edge_in_hse06_ev": 0.79, "notes_on_hse06": ["Here neither charge is the lowest anywhere in the gap.", "Here a carrier lies mainly on the film's atoms beyond the defect's first neighbours at charge −1, in a trap that the film has anyway or that the defect made."]}, {"charges": "+1/−1", "above_valence_edge_in_hse06_ev": 3.97, "below_conduction_edge_in_hse06_ev": -0.11, "above_valence_edge_in_r2scan_ev": 3.08, "notes_on_hse06": ["Here it lies above the conduction edge, so charge −1 is at best metastable.", "Here a carrier lies mainly on the film's atoms beyond the defect's first neighbours at charge −1, in a trap that the film has anyway or that the defect made."]}], "states_in_hse06": [{"charge": "+1", "unpaired_electrons": 0, "lowest_of_the_charges_tried_at_fermi_levels": "throughout the gap", "formation_energy_in_r2scan_ev": -6.06, "correction_included_in_hse06_ev": 0.33, "bonds_of_the_added_Hf": "O at 1.99, O at 2.02, O at 2.03, O at 2.05, O at 2.11, O at 2.29 Å", "other_minima": [{"uncorrected_energy_over_this_in_hse06_ev": 0.29, "unpaired_electrons": 0}], "unpaired_electrons_tried_in_either_method": [0], "starts": {"HSE06": 3, "r²SCAN": 8}, "largest_force_ev_per_angstrom": 0.009, "relaxed_positions_of_atoms_that_moved_over_0.15_angstrom": {"Ga8": [7.84, 10.57, 6.65], "Ga14": [7.85, 3.91, 3.46], "Ga18": [8.26, 3.39, 6.62], "Ga19": [3.26, 8.22, 6.05], "Ga20": [4.12, 3.68, 3.36], "Ga25": [0.36, 9.56, 6.45], "Ga26": [8.16, 1.11, 3.43], "Ga40": [5.27, 5.32, 6.26], "O43": [8.54, 4.93, 5.06], "O49": [6.32, 3.75, 6.68], "O50": [10.09, 9.36, 7.69], "O51": [9.29, 10.29, 2.63], "O56": [5.92, 0.59, 5.97], "O58": [6.33, 0.4, 3.21], "O62": [7.78, 8.3, 3.72], "O66": [0.22, 9.07, 4.7], "O68": [8.63, 2.62, 2.51], "O70": [4.15, 4.14, 5.36], "O72": [3.53, 6.58, 5.27], "O76": [5.45, 0.29, 8.76], "O78": [2.19, 7.79, 3.18], "O83": [8.88, 10.45, 5.16], "O88": [9.29, 7.37, 5.51], "O91": [5.91, 3.48, 3.48], "O92": [3.98, 1.77, 4.33], "O94": [7.49, 5.67, 2.91], "O95": [3.33, 5.31, 2.96], "O99": [5.27, 5.78, 8.06], "O101": [7.71, 2.44, 4.95], "O102": [1.68, 8.33, 7.03], "Hf105": [5.72, 2.48, 5.27]}}, {"charge": "0", "unpaired_electrons": 1, "carriers": "on or beside the defect", "bonds_of_the_added_Hf": "O at 2.02, O at 2.06, O at 2.07, O at 2.10, O at 2.13, O at 2.21 Å", "atoms_with_most_spin": [{"atom": "Ga3", "spin": 0.4, "from_the_added_atom_angstrom": 2.8, "bonds": "O at 1.87, O at 1.87, O at 1.90, O at 2.19 Å"}, {"atom": "O92", "spin": 0.13, "from_the_added_atom_angstrom": 2.1, "bonds": "Ga at 1.95, Ga at 2.02, Hf at 2.13, Ga at 2.19 Å"}], "other_minima": [{"uncorrected_energy_over_this_in_hse06_ev": -0.55, "unpaired_electrons": 1, "carriers": "some spread over the cell"}], "unpaired_electrons_tried_in_either_method": [1], "starts": {"HSE06": 3, "r²SCAN": 9}, "largest_force_ev_per_angstrom": 0.021, "relaxed_positions_of_atoms_that_moved_over_0.15_angstrom": {"Ga3": [4.42, 10.29, 4.04], "Ga8": [8.02, 10.42, 6.77], "Ga14": [7.84, 4.17, 3.3], "Ga17": [10.61, 0.38, 1.12], "Ga26": [8.58, 1.47, 3.11], "Ga27": [6.6, 9.29, 2.68], "Ga35": [6.63, 9.49, 10.12], "O43": [8.53, 4.96, 4.9], "O49": [6.43, 3.32, 6.23], "O51": [9.66, 10.48, 2.83], "O56": [6.15, 0.46, 6.06], "O58": [6.84, 0.66, 3.05], "O61": [8.5, 1.49, 7.47], "O68": [8.76, 3.04, 2.26], "O75": [7.5, 8.78, 7.41], "O76": [5.43, 0.23, 8.77], "O81": [5.61, 9.87, 1.1], "O89": [2.95, 9.78, 5.08], "O91": [6.0, 3.55, 3.42], "O92": [3.99, 1.93, 4.41], "O101": [8.14, 2.17, 4.79], "Hf105": [6.1, 1.86, 4.61]}}, {"charge": "−1", "unpaired_electrons": 0, "carriers": "some trapped elsewhere in the film", "formation_energy_in_r2scan_ev": 0.09, "correction_included_in_hse06_ev": 0.02, "bonds_of_the_added_Hf": "O at 1.95, O at 2.05, O at 2.06, O at 2.07, O at 2.11, O at 2.13 Å", "shortest_new_or_shortened_unbridged_contacts_between_the_films_cations": ["Ga2–Ga20 at 2.33 Å"], "trapped_pairs": [{"what": "a pair of electrons", "mainly_on": [{"atom": "Ga20", "share": 0.28, "from_the_added_atom_angstrom": 3.4, "bonds": "O at 1.83, O at 1.90, O at 1.98, Ga at 2.33 Å"}, {"atom": "Ga2", "share": 0.2, "from_the_added_atom_angstrom": 4.9, "bonds": "O at 1.82, O at 1.87, O at 1.94, Ga at 2.33 Å"}]}], "other_minima": [{"uncorrected_energy_over_this_in_hse06_ev": 0.79, "unpaired_electrons": 0, "carriers": "on or beside the defect"}, {"uncorrected_energy_over_this_in_hse06_ev": 1.02, "unpaired_electrons": 0, "carriers": "some spread over the cell"}], "unpaired_electrons_tried_in_either_method": [0, 2], "starts": {"HSE06": 3, "r²SCAN": 12}, "largest_force_ev_per_angstrom": 0.015, "relaxed_positions_of_atoms_that_moved_over_0.15_angstrom": {"Ga2": [6.26, 5.42, 1.47], "Ga7": [7.71, 6.61, 4.52], "Ga8": [7.84, 10.61, 6.68], "Ga9": [4.85, 10.28, 7.45], "Ga14": [7.85, 3.86, 3.6], "Ga15": [1.07, 6.83, 7.97], "Ga19": [3.25, 8.17, 6.03], "Ga20": [4.73, 3.93, 2.38], "Ga25": [0.37, 9.51, 6.44], "Ga26": [8.1, 1.06, 3.47], "Ga34": [4.86, 1.86, 9.55], "Ga35": [6.69, 9.55, 10.18], "Ga36": [2.4, 4.88, 5.58], "Ga37": [6.17, 4.29, 8.85], "Ga40": [5.18, 5.4, 6.27], "O43": [8.56, 4.94, 5.06], "O48": [6.9, 5.36, 10.29], "O49": [6.35, 3.79, 6.86], "O50": [10.12, 9.3, 7.71], "O51": [9.35, 10.32, 2.69], "O56": [5.95, 0.66, 6.08], "O58": [6.34, 0.32, 3.2], "O61": [8.5, 1.57, 7.41], "O62": [7.77, 8.26, 3.71], "O64": [8.16, 10.49, 9.65], "O65": [10.2, 4.5, 10.01], "O66": [0.21, 9.03, 4.68], "O68": [8.56, 2.58, 2.57], "O70": [4.09, 4.07, 5.72], "O72": [3.55, 6.54, 5.26], "O76": [5.43, 0.3, 8.79], "O78": [2.17, 7.76, 3.15], "O80": [8.14, 3.85, 8.56], "O81": [5.54, 9.89, 1.06], "O83": [8.86, 10.42, 5.18], "O85": [3.17, 3.04, 1.77], "O88": [9.31, 7.35, 5.48], "O89": [2.97, 9.71, 5.04], "O92": [3.99, 1.6, 4.47], "O93": [7.5, 8.38, 1.12], "O94": [7.52, 5.58, 2.85], "O99": [5.21, 5.85, 8.06], "O101": [7.63, 2.44, 5.06], "O102": [1.68, 8.28, 7.02], "Hf105": [5.53, 2.57, 5.4]}}]}